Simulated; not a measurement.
{"formula": "Y3Mg3PtZn2", "space_group": "P-62m", "property": "plasma frequency and Fermi velocity", "method": {"name": "r²SCAN", "program": "The DFT code and BoltzTraP2 26.3.1", "known_error": "In our tests on 28 metals, its plasma frequencies missed the measured ones by 13% in the median and were mostly too high, most of all in the magnets Fe and FeSn, at 1.7 and 2.6 times the measured."}, "notes": ["BoltzTraP2 interpolated the bands from 108 irreducible k-points. The sums over the Fermi surface are at 300 K, without spin–orbit coupling. The plasma frequency is Drude's, unscreened. All electrons are taken to have one mean free path λ, which isn't calculated. Correlations that make electrons heavier are left out."], "structure": {"cell": {"a": 7.42, "c": 4.216}, "sites": [["Y", "3f", 0.4047, 0, 0], ["Mg", "3g", 0.7616, 0, 0.5], ["Pt", "1a", 0, 0, 0], ["Zn", "2d", "1/3", "2/3", 0.5]], "relaxed_in": "r²SCAN", "starting_structure": "a calculated one from the Open Quantum Materials Database"}, "values": {"plasma_frequency_eV": 3.33, "rms_fermi_velocity_1e5_m_per_s": 2.92, "resistivity_times_mean_free_path_1e-16_ohm_m2": 15.0, "lowest_plasma_frequency_eV": 2.68, "highest_plasma_frequency_eV": 4.35, "resistivity_times_mean_free_path_along_best_axis_1e-16_ohm_m2": 8.83, "resistivity_times_mean_free_path_along_worst_axis_1e-16_ohm_m2": 22.9}, "ground_state": {"method": "r²SCAN", "program": "dft", "energy_above_hull_meV_per_atom": 24, "magnetic_order": "none"}, "notes_on_the_results": {"notes": ["The plasma frequency is 2.68 eV in the ab plane and 4.35 along c, with a root mean square of 3.33. On their own k-mesh, these sums have 1.11 states per eV and atom at the Fermi level.", "The resistivity times λ is 22.9 × 10⁻¹⁶ Ω m² in the ab plane and 8.83 along c, with a harmonic mean of 15.0."]}, "run_times": {"this_property": ["r²SCAN single point with band energies (9 atoms, 270 k-points, bands at 48 k-points): 18 s on 4 vCPUs (AMD EPYC).", "r²SCAN single point with band energies, 2 runs (9 atoms, 270 k-points): 11 s (bands at 108 k-points) and 20 s (bands at 320 k-points) on 16 vCPUs (AMD EPYC).", "BoltzTraP2, band interpolation and Boltzmann transport, 2 runs (9 atoms, 6 bands): 3 s (48 irreducible k-points) and 3 s (108 irreducible k-points) on 4 vCPUs (AMD EPYC).", "Together these used 9.9 vCPU-minutes."]}}